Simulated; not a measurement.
{"formula": "Na3Mg(CO3)(PO4)", "space_group": "P2_1/m", "property": "electronic permittivity and Born charges", "method": {"name": "HSE06 perturbation theory, with the ions held, on the structure from r²SCAN", "program": "dft", "known_error": "In our tests of HSE06 on 19 crystals without moments, the electronic permittivity was typically 2% from the measured one, and at worst 35% too low."}, "notes": ["The indices and the reflectance, at normal incidence, hold well below the gap and above the vibrations, and the polarisability is by Clausius and Mossotti's relation. A single permittivity is a mean over directions, and the single index and the reflectance follow from the mean electronic permittivity. The principal indices are listed lowest first, and the birefringence is their spread.", "Tensors have x along a and y in the plane of a and b, and a Born tensor is that of the atom at its site's listed position, with a row for each direction of the field. An element's sites are numbered in the structure's order.", "The structure's stability wasn't tested in HSE06.", "The remaining notes are on the crystal's structure and ground state.", "The gap in r²SCAN is typically 20 to 30% too narrow, by our tests."], "caution": "The crystal's structure or ground state is in some doubt; see the notes after the results.", "values": {"electronic_permittivity": 2.3, "refractive_index": 1.52, "principal_refractive_indices": [1.477, 1.528, 1.542], "birefringence": 0.065, "reflectance_below_the_gap": 0.042, "electronic_polarisability_Å3_per_formula_unit": 10.7, "electronic_permittivity_tensor": [[2.34, 0, 0], [0, 2.18, 0], [0, 0, 2.38]], "born_charges_e": [{"site": "Na1", "mean": 1.06, "tensor": [[1.1, 0, 0.01], [0, 0.98, 0], [-0.01, 0, 1.1]]}, {"site": "Na2", "mean": 1.12, "tensor": [[1.17, 0.02, -0.04], [0.01, 1.06, -0.01], [0.02, 0.04, 1.13]]}, {"site": "Mg", "mean": 2.12, "tensor": [[1.9, 0, 0.06], [0, 2.26, 0], [-0.12, 0, 2.19]]}, {"site": "C", "mean": 2.02, "tensor": [[2.68, 0, -0.03], [0, 0.31, 0], [-0.03, 0, 3.07]]}, {"site": "P", "mean": 3.18, "tensor": [[3.15, 0, -0.05], [0, 3.25, 0], [0.11, 0, 3.15]]}, {"site": "O1", "mean": -1.62, "tensor": [[-1.7, 0, 0.58], [0, -1.2, 0], [0.51, 0, -1.96]]}, {"site": "O2", "mean": -1.42, "tensor": [[-1.82, 0, -0.48], [0, -0.81, 0], [-0.52, 0, -1.63]]}, {"site": "O3", "mean": -1.58, "tensor": [[-2.18, 0, -0.32], [0, -1.23, 0], [-0.3, 0, -1.35]]}, {"site": "O4", "mean": -1.41, "tensor": [[-1.06, 0, 0.14], [0, -0.74, 0], [0.11, 0, -2.41]]}, {"site": "O5", "mean": -1.41, "tensor": [[-1.99, 0, 0.42], [0, -0.78, 0], [0.45, 0, -1.46]]}, {"site": "O6", "mean": -1.59, "tensor": [[-1.21, -0.18, -0.12], [-0.2, -2.08, -0.41], [-0.12, -0.41, -1.48]]}]}, "measured": ["Measured: refractive index 1.546 (bradleyite, single crystal, at 589 nm)."], "structure": {"cell": {"a": 5.126, "b": 6.606, "c": 8.805, "beta": 90.31}, "sites": [["Na", "2e", 0.2367, 0.25, 0.0815], ["Na", "4f", 0.2517, 0.505, 0.7349], ["Mg", "2e", 0.7834, 0.25, 0.6467], ["C", "2e", 0.7313, 0.25, 0.936], ["P", "2e", 0.2939, 0.25, 0.415], ["O", "2e", 0.1503, 0.25, 0.5674], ["O", "2e", 0.5268, 0.25, 0.8499], ["O", "2e", 0.5914, 0.25, 0.4467], ["O", "2e", 0.7104, 0.25, 0.0812], ["O", "2e", 0.9576, 0.25, 0.8728], ["O", "4f", 0.2231, 0.0623, 0.3189]], "relaxed_in": "r²SCAN", "starting_structure": "a calculated one from the Materials Project"}, "ground_state": {"method": "r²SCAN", "program": "dft", "energy_above_hull_meV_per_atom": 0, "magnetic_order": "none"}, "notes_on_the_results": {"notes": ["The remaining notes are on the crystal's structure and ground state.", "Learned potentials relaxed some other structures of this formula and put them higher, and DFT didn't calculate them, so one may still be lower."]}, "run_times": {"this_property": ["HSE06 single point (26 atoms, 12 k-points): 15 s on 16 vCPUs (AMD EPYC).", "HSE06 DFPT permittivity and Born charges with their ground state (26 atoms, 12 k-points, further k-points of its own for the field's response): 79 s on 16 vCPUs (AMD EPYC).", "Together these used 25 vCPU-minutes."]}}